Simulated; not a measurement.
{"formula": "GdVO4", "space_group": "I4_1/a", "property": "altermagnetism and spin splitting", "method": {"name": "r²SCAN", "program": "dft", "known_error": "Its classing of a given order agreed with a second analysis for all 137 antiferromagnets in our tests, so it is as sure as the calculated order and structure."}, "notes": ["In the calculated order, spins are opposed in all of the Gd–Gd pairs at 3.81 Å and in none at 5.07 Å. The real crystal's pattern can be another.", "The remaining notes are on the crystal's structure and ground state.", "In a wide-gap oxide of Ti, V, Nb, Ta, Mo or W, the gap in r²SCAN is typically 0 to 15% below the measured edge of absorption, by our tests.", "r²SCAN can choose the wrong magnetic order, or give one to a crystal that really has none."], "structure": {"origin_choice": 2, "cell": {"a": 5.071, "c": 11.372}, "sites": [["Gd", "4a", 0, 0.25, 0.125], ["V", "4b", 0, 0.25, 0.625], ["O", "16f", 0.1408, 0.0016, 0.2952]], "relaxed_in": "r²SCAN", "starting_structure": "a guess, made by putting other elements into a known structure and scaling its cell"}, "values": {"is_altermagnet": false, "largest_spin_moment_within_a_sphere_μB": 6.89}, "ground_state": {"method": "r²SCAN", "program": "dft", "energy_above_hull_meV_per_atom": 22, "magnetic_order": "antiferromagnetic"}, "notes_on_the_results": {"notes": ["It isn't an altermagnet, since an inversion takes one spin's atoms to the other's, which makes the two spins' bands the same at every k-point. None of the orders that were searched is one.", "The remaining notes are on the crystal's structure and ground state.", "The crystal's relaxation began in space group C2/c with 12 atoms in the primitive cell, and ended within 0.03 Å of the higher symmetry of space group I4_1/a.", "The crystal lies 22 meV per atom above another structure of this formula, a measured one (COD 1527824) in space group I4_1/amd."]}}